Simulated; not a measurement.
{"formula": "TmZn", "space_group": "Pm-3m", "property": "surface energy and work function", "of": {"face": "(1 1 1)", "termination": "half a plane of Zn, with Tm at 1.01 Å beneath it as cut"}, "method": {"name": "r²SCAN on a slab", "program": "our DFT code", "known_error": "In our r²SCAN tests, work functions were 0.2 eV too low on average and up to 0.7 (37 faces of 16 crystals), and five elements' mean surface energies within 21% of measurement; compounds' are untested."}, "notes": ["The surface stress is rough: in our test on one face of a metal, it went from 0.8 to 1.9 N/m with the mesh and the thickness.", "The cut leaves half of one plane on each side, and a face that ends in a whole plane can have very different values.", "The cut breaks 28.4 Tm–Zn (3.02 Å) and 14.2 Tm–Tm (3.49 Å) bonds per nm², for the two new faces together.", "The slab is bare and stoichiometric. A learned potential (PET-OMat) chose its cut and starting positions, from which r²SCAN relaxed it. A reconstruction may have been missed, and no other thickness was tried.", "The remaining notes are on the crystal's structure and ground state.", "Tm is calculated as trivalent, with its 4f electrons held in the core, so their moment and levels are left out. Its PAW file is pslibrary's, regenerated with an added f projector that was set by agreement with VASP."], "structure": {"cell": {"a": 3.49}, "sites": [["Tm", "1a", 0, 0, 0], ["Zn", "1b", 0.5, 0.5, 0.5]], "relaxed_in": "r²SCAN", "starting_structure": "a measured one from the Crystallography Open Database", "slab": {"atoms": 32, "thickness_A": 16.1, "surface_cell": {"a": 4.94, "b": 8.55, "gamma": 90.0}}}, "values": {"surface_energy_J_per_m2": 1.42, "work_function_eV": 3.36, "tensile_surface_stress_averaged_over_directions_N_per_m": 1.4, "outer_atoms_move_out_from_slab_middle_A": {"Zn": -0.32}}, "ground_state": {"method": "r²SCAN", "program": "our DFT code", "energy_above_hull_meV_per_atom": 0, "magnetic_order_without_4f_moments": "none"}, "notes_on_the_results": {"notes": ["Another cut of this face gives 1.44 J/m², as the mean of its two sides."]}, "run_times": {"this_property": ["The learned potential PET-OMat, first guess at the structure, which DFT may not use (2 atoms): 7 s on 4 vCPUs (AMD EPYC).", "The learned potential PET-OMat, screening and relaxations of candidate slabs, 3 runs (at most 112 atoms): from 23 s (1 face) to 48 s (7 faces) on 16 vCPUs (AMD EPYC), summing to 95 s.", "Our DFT code, r²SCAN relaxation in a fixed cell, 3 runs (cell with vacuum): from 17 s (16 atoms, 64 k-points, 4 steps) to 60 s (32 atoms, 40 k-points, 4 steps) on 16 vCPUs (AMD EPYC), summing to 97 s.", "Our DFT code, r²SCAN relaxation in a fixed cell (8 atoms, 121 k-points, cell with vacuum, 3 steps): 25 s on 4 vCPUs (AMD EPYC).", "Our DFT code, r²SCAN single point, 3 runs (cell with vacuum): from 15 s (12 atoms, 176 k-points) to 56 s (32 atoms, 77 k-points) on 16 vCPUs (AMD EPYC), summing to 86 s.", "Our DFT code, r²SCAN single point, 5 runs: from 12 s (2 atoms, 4,864 k-points) to 43 s (4 atoms, 2,541 k-points) on 4 vCPUs (AMD EPYC), summing to 2.3 min.", "Together these used 85 vCPU-minutes.", "These runs were for 4 cuts of its faces together."]}}